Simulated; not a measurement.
{"formula": "CoPdO2", "space_group": "R-3m", "property": "cell", "units": {"volume": "Å³ per atom", "a": "Å", "c": "Å"}, "notes": ["A calculated cell leaves out zero-point and thermal expansion, unless its method names them.", "The starting structure is a calculated one from the Materials Project, with 4 atoms in the primitive cell.", "The ground states with a U are in r²SCAN+U (U = 2.3 eV on Co) and PBE+U (U = 3.32 eV on Co).", "A method without structure_from relaxed the crystal itself. Its time sums all of its runs on this crystal, with any search of magnetic orders. A method with structure_from starts from that ground state, whose runs its time leaves out, and so does one with relaxed_again_from, which then relaxes the crystal by its own method. Runs on elements and free atoms, which many crystals share, are mostly left out too. Machines differ, so like runs' times can differ severalfold. K-points are counted before symmetry."], "calculated": {"the local density approximation": [{"method": "LDA", "program": "our DFT code", "values": {"volume": 9.77, "a": 2.784, "c": 17.456}, "vCPU_hours": 0.13, "longest_run": "Our DFT code, LDA relaxation (4 atoms, 1,323 k-points, 5 steps): 9 s on 4 vCPUs (Intel Xeon)"}], "GGAs": [{"method": "AM05", "program": "VASP 6.6.1", "values": {"volume": 10.08, "a": 2.815, "c": 17.617}}, {"method": "BLYP", "program": "our DFT code", "values": {"volume": 11.02, "a": 2.909, "c": 18.042}, "vCPU_hours": 0.27, "longest_run": "Our DFT code, BLYP single point (8 atoms, 200 k-points, spin-polarised, light settings): 20 s on 4 vCPUs (Intel Xeon)"}, {"method": "PBE", "program": "our DFT code", "values": {"volume": 10.54, "a": 2.862, "c": 17.837}, "vCPU_hours": 0.24, "longest_run": "Our DFT code, PBE relaxation (4 atoms, 1,323 k-points, spin-polarised, 5 steps): 17 s on 4 vCPUs (Intel Xeon)"}, {"method": "PBEsol", "program": "our DFT code", "values": {"volume": 10.08, "a": 2.815, "c": 17.62}, "vCPU_hours": 0.25, "longest_run": "Our DFT code, PBEsol single point with band energies (4 atoms, 1,323 k-points, bands at 582 k-points): 15 s on 4 vCPUs (Intel Xeon)"}, {"method": "revPBE", "program": "our DFT code", "values": {"volume": 10.76, "a": 2.883, "c": 17.941}, "vCPU_hours": 0.23, "longest_run": "Our DFT code, revPBE single point (8 atoms, 200 k-points, spin-polarised, light settings): 17 s on 4 vCPUs (Intel Xeon)"}, {"method": "RPBE", "program": "our DFT code", "values": {"volume": 10.85, "a": 2.892, "c": 17.982}, "vCPU_hours": 0.29, "longest_run": "Our DFT code, RPBE single point (8 atoms, 216 k-points, spin-polarised, light settings): 18 s on 4 vCPUs (Intel Xeon)"}, {"method": "PBEsol, at 300 K with vibrations, on the crystal relaxed again in that", "program": "Our DFT code; the learned potential PET-OMAD; the learned potential PET-MAD; the learned potential PET-OMat", "relaxed_again_from": "r²SCAN+U", "calculation": "quasi-harmonic phonons", "notes": ["Learned potentials only chose its wavevectors and screened its stability."], "values": {"volume": 10.18}, "details": {"volume": "and 10.08 without them"}, "vCPU_hours": 0.96, "longest_run": "Our DFT code, PBEsol single point (16 atoms, 180 k-points): 45 s on 4 vCPUs (AMD EPYC)"}], "GGAs with dispersion forces": [{"method": "BEEF-vdW", "program": "VASP 6.6.1", "values": {"volume": 10.81, "a": 2.886, "c": 17.988}}, {"method": "optB86b-vdW", "program": "VASP 6.6.1", "values": {"volume": 10.3, "a": 2.834, "c": 17.782}}, {"method": "optB88-vdW", "program": "VASP 6.6.1", "values": {"volume": 10.48, "a": 2.852, "c": 17.855}}, {"method": "PBE+D3", "program": "our DFT code", "values": {"volume": 10.31, "a": 2.836, "c": 17.769}, "vCPU_hours": 0.24, "longest_run": "Our DFT code, PBE+D3 single point (8 atoms, 200 k-points, spin-polarised, light settings): 15 s on 4 vCPUs (Intel Xeon)"}, {"method": "rev-vdW-DF2", "program": "VASP 6.6.1", "values": {"volume": 10.34, "a": 2.838, "c": 17.782}}, {"method": "revPBE+D3", "program": "our DFT code", "values": {"volume": 10.28, "a": 2.829, "c": 17.809}, "vCPU_hours": 0.27, "longest_run": "Our DFT code, revPBE+D3 relaxation (4 atoms, 1,323 k-points, spin-polarised, 6 steps): 15 s on 4 vCPUs (AMD EPYC)"}, {"method": "rVV10", "program": "VASP 6.6.1", "values": {"volume": 10.78, "a": 2.881, "c": 17.992}}, {"method": "vdW-DF-cx", "program": "VASP 6.6.1", "values": {"volume": 10.16, "a": 2.819, "c": 17.72}}, {"method": "vdW-DF2", "program": "VASP 6.6.1", "values": {"volume": 11.39, "a": 2.94, "c": 18.251}}, {"method": "vdW-DF3-opt2", "program": "VASP 6.6.1", "values": {"volume": 10.29, "a": 2.834, "c": 17.759}}], "meta-GGAs": [{"method": "LAK", "program": "VASP 6.6.1", "values": {"volume": 10.83, "a": 2.887, "c": 17.994}}, {"method": "MS2", "program": "VASP 6.6.1", "values": {"volume": 10.21, "a": 2.825, "c": 17.733}}, {"method": "revTPSS", "program": "VASP 6.6.1", "values": {"volume": 10.24, "a": 2.822, "c": 17.811}}, {"method": "r²SCAN", "program": "our DFT code", "values": {"volume": 10.23, "a": 2.825, "c": 17.749}, "vCPU_hours": 0.8, "longest_run": "Our DFT code, r²SCAN relaxation (4 atoms, 6,125 k-points, spin-polarised, 7 steps): 56 s on 16 vCPUs (AMD EPYC)"}, {"method": "r²SCAN", "program": "VASP 6.6.1", "values": {"volume": 10.24, "a": 2.827, "c": 17.752}}, {"method": "r²SCAN+D3", "program": "our DFT code", "values": {"volume": 10.13, "a": 2.814, "c": 17.718}, "vCPU_hours": 0.34, "longest_run": "Our DFT code, r²SCAN+D3 single point (8 atoms, 200 k-points, spin-polarised, light settings): 14 s on 4 vCPUs (Intel Xeon)"}, {"method": "r²SCAN+D4", "program": "our DFT code", "values": {"volume": 10.15, "a": 2.817, "c": 17.722}, "vCPU_hours": 0.53, "longest_run": "Our DFT code, r²SCAN+D4 relaxation (4 atoms, 5,776 k-points, spin-polarised, 4 steps): 45 s on 16 vCPUs (Intel Xeon)"}, {"method": "r²SCAN+rVV10", "program": "our DFT code", "values": {"volume": 10.13, "a": 2.814, "c": 17.72}, "vCPU_hours": 0.32, "longest_run": "Our DFT code, r²SCAN+rVV10 single point with band energies (4 atoms, 1,323 k-points, bands at 582 k-points): 17 s on 4 vCPUs (Intel Xeon)"}], "functionals with a Hubbard U": [{"method": "PBE+U", "program": "our DFT code", "values": {"volume": 10.57, "a": 2.866, "c": 17.835}, "vCPU_hours": 0.75, "longest_run": "Our DFT code, PBE+U relaxation (4 atoms, 5,324 k-points, spin-polarised, 5 steps): 50 s on 16 vCPUs (Intel Xeon)"}, {"method": "r²SCAN+U", "program": "our DFT code", "values": {"volume": 10.26, "a": 2.829, "c": 17.764}, "vCPU_hours": 2.1, "longest_run": "Our DFT code, r²SCAN+U relaxation (8 atoms, 560 k-points, spin-polarised, 8 steps): 97 s on 16 vCPUs (Intel Xeon)"}, {"method": "r²SCAN+U, at 300 K with vibrations", "program": "Our DFT code; the learned potential PET-OMAD; the learned potential PET-MAD; the learned potential PET-OMat", "structure_from": "r²SCAN+U", "calculation": "quasi-harmonic phonons", "notes": ["Learned potentials only chose its wavevectors and screened its stability."], "values": {"volume": 10.36}, "details": {"volume": "and 10.26 without them"}, "vCPU_hours": 1.5, "longest_run": "Our DFT code, r²SCAN+U single point (4 atoms, 3,200 k-points): 31 s on 4 vCPUs (AMD EPYC)"}], "hybrid functionals": [{"method": "B3LYP", "program": "our DFT code", "values": {"volume": 10.58, "a": 2.87, "c": 17.803}, "vCPU_hours": 2.7, "longest_run": "Our DFT code, B3LYP relaxation (4 atoms, 675 k-points, 5 steps): 2.5 min on 16 vCPUs (AMD EPYC)"}, {"method": "HSE06", "program": "our DFT code", "values": {"volume": 10.17, "a": 2.829, "c": 17.608}, "vCPU_hours": 2.6, "longest_run": "Our DFT code, HSE06 single point (4 atoms, 675 k-points): 1.8 min on 16 vCPUs (Intel Xeon)"}, {"method": "HSE06+D3", "program": "our DFT code", "values": {"volume": 9.93, "a": 2.801, "c": 17.539}, "vCPU_hours": 3.5, "longest_run": "Our DFT code, HSE06+D3 single point (4 atoms, 675 k-points, spin-polarised): 4.8 min on 16 vCPUs (Intel Xeon)"}, {"method": "HSEsol", "program": "our DFT code", "values": {"volume": 9.87, "a": 2.798, "c": 17.47}, "vCPU_hours": 3.9, "longest_run": "Our DFT code, HSEsol single point (4 atoms, 675 k-points, spin-polarised): 4.4 min on 16 vCPUs (AMD EPYC)"}, {"method": "PBE0", "program": "our DFT code", "values": {"volume": 10.17, "a": 2.829, "c": 17.608}, "vCPU_hours": 2.8, "longest_run": "Our DFT code, PBE0 single point (4 atoms, 675 k-points, spin-polarised): 2.6 min on 16 vCPUs (Intel Xeon)"}, {"method": "r²SCAN0", "program": "our DFT code", "values": {"volume": 10.04, "a": 2.811, "c": 17.603}, "vCPU_hours": 4.3, "longest_run": "Our DFT code, r²SCAN0 relaxation (4 atoms, 675 k-points, 5 steps): 6.6 min on 16 vCPUs (Intel Xeon)"}, {"method": "r²SCANh", "program": "our DFT code", "values": {"volume": 10.14, "a": 2.82, "c": 17.678}, "vCPU_hours": 3.6, "longest_run": "Our DFT code, r²SCANh single point (4 atoms, 675 k-points, spin-polarised): 4.3 min on 16 vCPUs (Intel Xeon)"}]}, "without_a_value": [{"methods": ["SCAN in VASP"], "why": "Our set-up doesn't run it."}, {"methods": ["OFR2 in VASP"], "why": "Our set-up doesn't run it."}, {"methods": ["AFQMC on the volume"], "why": "Our set-up doesn't run it: As it's set up here, AFQMC walks closed shells at one k-point, so it takes only an insulator without moments, and this crystal isn't one."}]}